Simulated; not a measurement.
{"formula": "AgMg2GaSe4", "space_group": "I-42m", "property": "spin–orbit splittings at the band edges", "method": {"name": "r²SCAN with spin–orbit coupling", "program": "dft", "known_error": "In our tests on 11 semiconductors with no atom heavier than tellurium, r²SCAN's split-off energies were typically 5% under the measured ones (in Carrier and Wei, arXiv:cond-mat/0403409), while its gaps are usually too narrow, and its spin splittings have had only one test against measurement (Sakano et al., arXiv:1205.3005)."}, "notes": ["The bands, and so the gap, were made self-consistent with spin–orbit coupling, with no atom moved.", "Coordinates of k are in the reciprocal axes of the conventional cell.", "The remaining notes are on the crystal's structure and ground state.", "r²SCAN+rVV10 puts Cu's and Ag's filled d levels too high, so such a compound's gap is typically 0.6 to 1.1 eV too narrow, and can close."], "values": {"r²SCAN_gap_without_the_coupling_eV": 2.04, "r²SCAN_gap_with_the_coupling_eV": 1.98, "valence_top_at": "near k = (0.02, 0, 0)", "conduction_bottom_at": "Γ", "valence_split_off_energy_eV": 0.24, "valence_spin_splitting_meV": 10, "valence_spin_splitting_coefficient_α_eV_Å": 0.23, "conduction_spin_splitting_meV": 0, "conduction_spin_splitting_coefficient_α_eV_Å": "under 0.05"}, "structure": {"cell": {"a": 5.985, "c": 11.283}, "sites": [["Ag", "2a", 0, 0, 0], ["Mg", "4d", 0, 0.5, 0.25], ["Ga", "2b", 0, 0, 0.5], ["Se", "8i", 0.2322, 0.2322, 0.3769]], "relaxed_in": "r²SCAN+rVV10", "starting_structure": "a calculated one, made by putting other elements into a structure from the Materials Project or the Crystallography Open Database and relaxing it with the learned potential PET-OMat"}, "ground_state": {"method": "r²SCAN+rVV10", "program": "dft", "energy_above_hull_meV_per_atom": 17, "magnetic_order": "none"}, "notes_on_the_results": {"notes": ["Without the coupling, the valence edge at Γ has three levels within 110 meV. With it, the second pair of levels there lies 84 meV lower than the first, and the third 293 meV lower. That fits one threefold level which the crystal field has split, with a split-off energy of 237 meV, though the levels' orbitals weren't examined.", "Without the coupling, the conduction edge isn't a threefold level that lies clear of the other bands, so it gets no split-off energy.", "Spins at the valence edge: the band's two branches lie 10 meV apart. The edge lies 0.022 Å⁻¹ from Γ, where time reversal makes them meet, and 2.6 meV higher than the band there. Near Γ they part by 2αk, with a linear coefficient α of 0.23 eV Å across [0 0 1] and next to nothing along it. The spins turn the opposite way to k as k goes round the point, in Dresselhaus's pattern. Their component along any one axis makes up at most 50% of their squared length, with each direction of k weighted by its splitting squared.", "Spins at the conduction edge: the band's two branches lie within 1 meV of each other. Near Γ they have no splitting that is linear in k, or one with a coefficient under 0.05 eV Å."]}, "run_times": {"this_property": ["r²SCAN single point, 2 runs (8 atoms): 4 s (75 k-points) and 7 s (200 k-points) on 4 vCPUs (AMD EPYC).", "r²SCAN single point with band energies, 2 runs (8 atoms, 75 k-points): 5 s (bands at 3 k-points) and 13 s (bands at 49 k-points) on 4 vCPUs (AMD EPYC).", "r²SCAN+SOC single point with band energies (8 atoms, 75 k-points, with a search for the band edges): 50 s on 16 vCPUs (AMD EPYC).", "Together these used 15 vCPU-minutes."]}}